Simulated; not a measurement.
{"formula": "Cs2GeI2Br2", "space_group": "I4/mmm", "property": "effective masses", "method": {"name": "r²SCAN+rVV10 without spin–orbit coupling or phonons, as the bare bands' conductivity masses, averaged over each edge's carriers at 300 K", "program": "The DFT code and BoltzTraP2 26.3.1", "known_error": "In our tests against HSE06 with spin–orbit coupling, r²SCAN's mean masses were 8% off for the electrons of 12 semiconductors and 13% off for the holes of nine, which were mostly too light."}, "notes": ["A carrier's mass is the harmonic mean over directions.", "The distance to the next band is the least at one k-point, among the states within 0.1 eV of the edge.", "Spin–orbit coupling on its heavy atoms can change the masses markedly.", "Values are capped at 50 mₑ. A heavier mass is only rough, and the interpolation's noise can make it far too light.", "Coordinates of k are in the reciprocal axes of the conventional cell.", "The remaining notes are on the crystal's structure and ground state.", "The gap of a halide in r²SCAN+rVV10 is typically 25 to 35% too narrow, by our tests."], "structure": {"cell": {"a": 5.533, "c": 18.696}, "sites": [["Cs", "4e", 0, 0, 0.3657], ["Ge", "2a", 0, 0, 0], ["I", "4e", 0, 0, 0.1613], ["Br", "4c", 0, 0.5, 0]], "relaxed_in": "r²SCAN+rVV10", "starting_structure": "a calculated one from the Open Quantum Materials Database"}, "values": {"electron_mass_mₑ": 0.27, "electron_masses_by_direction_mₑ": {"in the ab plane": 0.19, "along c": 6.2}, "electron_density_of_states_mass_mₑ": 0.8, "effective_density_of_conduction_states_at_300_K_per_cm3": 1.8e+19, "conduction_bottom_at": "zone-boundary point k = (0.5, 0.5, 0)", "distance_to_the_next_conduction_band_eV": 0.0, "hole_mass_mₑ": 0.22, "hole_masses_by_direction_mₑ": {"in the ab plane": 0.15, "along c": "over 50"}, "hole_density_of_states_mass_mₑ": 0.71, "effective_density_of_valence_states_at_300_K_per_cm3": 1.5e+19, "valence_top_at": "zone-boundary point k = (0.5, 0.5, 0)", "distance_to_the_next_valence_band_eV": 1.15}, "ground_state": {"method": "r²SCAN+rVV10", "program": "dft", "energy_above_hull_meV_per_atom": 0, "magnetic_order": "none"}, "notes_on_the_results": {"notes": ["Holes, whose edge lies at the zone-boundary point k = (0.5, 0.5, 0): 0.15 mₑ in the ab plane and 630 along c, with a harmonic mean of 0.22. Their density-of-states mass, with all bands and valleys, is 0.71 mₑ. At the edge's own wavevector, the next band lies 1.25 eV lower. Among the states within 0.1 eV of the edge, that vertical distance falls to about 1.15 eV."]}, "run_times": {"this_property": ["r²SCAN+rVV10 single point with band energies (7 atoms, 32 k-points, bands at 30 k-points): 8 s on 4 vCPUs (AMD EPYC).", "r²SCAN+rVV10 single point with band energies, 5 runs (7 atoms, 32 k-points): from 9 s (bands at 250 k-points) to 12 s (bands at 251 k-points) on 16 vCPUs (AMD EPYC), summing to 51 s.", "BoltzTraP2, band interpolation and Boltzmann transport (7 atoms, 3 bands, 608 irreducible k-points): 13 s on 4 vCPUs (AMD EPYC).", "Together these used 15 vCPU-minutes."]}}